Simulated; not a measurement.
{"formula": "Tl3La2BiTe6", "space_group": "C2/m", "property": "Bader charges", "method": {"name": "r²SCAN+rVV10, with Bader's analysis of the density", "program": "our DFT code", "known_error": "In our tests on over 100 crystals, our DFT code's and VASP's mean charges of an element differed by 0.01 e in the median, and by about 0.3 e at most, in perchlorates, where our DFT code's match a calculation with all the electrons."}, "notes": ["A Bader charge is not an oxidation state: in a salt it's usually smaller, and in an alloy it also counts how the atoms share the space.", "Our own script averages the atoms' charges, and gives any maximum of the density on a bond between two like atoms of a non-metal or metalloid to those atoms.", "The values leave out spin–orbit coupling.", "The remaining notes are on the crystal's structure and ground state.", "The ground state's two gaps alone don't show whether spin–orbit coupling has inverted the bands.", "Without spin–orbit coupling, the gap in r²SCAN+rVV10 of a compound of Pb, Bi or Po can be far wider than the real one, as it is in PbTe and Bi₂Te₃.", "With spin–orbit coupling a gap in r²SCAN+rVV10 is usually too narrow, unless the bands are inverted, so it needn't be nearer the real one than the gap without."], "values": {"mean_charges_e": {"Tl": 0.48, "La": 1.73, "Bi": 0.86, "Te": -0.96}, "mean_basin_volumes_Å3": {"Tl": 32.6, "La": 23.9, "Bi": 27.1, "Te": 44.4}}, "structure": {"cell": {"a": 7.964, "b": 13.805, "c": 8.416, "beta": 108.45}, "sites": [["Tl", "2a", 0, 0, 0], ["Tl", "4g", 0, 0.3297, 0], ["La", "4h", 0, 0.1661, 0.5], ["Bi", "2d", 0, 0.5, 0.5], ["Te", "4i", 0.2492, 0, 0.7281], ["Te", "8j", 0.2382, 0.3362, 0.7238]], "relaxed_in": "r²SCAN+rVV10", "starting_structure": "a calculated one from the Alexandria database"}, "ground_state": {"method": "r²SCAN+rVV10", "program": "our DFT code", "energy_above_hull_meV_per_atom": 13, "magnetic_order": "none"}, "run_times": {"this_property": ["Our DFT code, r²SCAN+rVV10 single point with Bader charges (12 atoms, 100 k-points): 17 s on 16 vCPUs (Intel Xeon)."]}}